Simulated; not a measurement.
{"formula": "Al2SbAs", "space_group": "P-4m2", "property": "a dopant's or impurity's charge states, levels and formation energy", "of": {"defect": "B on As's site"}, "series": ["Guests on As's site in Al2SbAs (P-4m2)", "B on As's site in different crystals"], "results": {"r²SCAN+rVV10": {"method": {"name": "r²SCAN+rVV10 supercell at one k-point, searched from several starting structures in PBEsol, corrected for its size, and set against HSE06's band edges, with the energies of the states that are stable or nearly so from a larger supercell of 96 atoms at four k-points", "program": "VASP 6.6.1 for the supercells and the alignment of the band edges, and our DFT code for the host's permittivities, gap in HSE06 and competing phases, with our own scripts for the search, the relaxations and the size correction", "known_error": "As it's run here, against 16 measured levels of s and p elements on a site (12 in Si or Ge), this method was 0.09 eV off on average, or 7% of the gap (34% at worst), where guessing mid-gap is 31% off. That passed our mark. It gave no value for 2 more. The tests of the method as it's run here weren't blind: the calculation, and our rules for which values count, were refined after results on those cases had been seen, though nothing was fitted to them. Localised holes have come out as much as 0.8 eV too deep, which for Zn in Ga₂O₃ was 108% of the measured depth. Formation energies were checked only for 8 interstitial 3d metals in Si, and were 0.43 eV (16%) from measured ones on average, and mostly too low.", "formation_energies": "They are VASP's, all raised by 0.03 eV, which is our DFT code's difference from it on single points at a charge of −2, each with its own elements. That is because VASP's PAW files here are lighter."}, "values": {"host_band_gap_in_HSE06_eV": 1.33, "stable_charges": [0, -1, -2], "further_charges_may_be_stable": true, "transition_levels": [{"charges": "0/-1", "above_valence_band_eV": null, "below_conduction_band_eV": null}, {"charges": "-1/-2", "rests_on": "the carrier's orbital in the distorted cell without it, which avoids self-interaction", "above_valence_band_eV": 0.53, "below_conduction_band_eV": 0.8}], "formation_energy_with_fermi_level_at_valence_band_top_eV": {"0": 2.96, "-1": 2.98, "-2": 3.51}, "formation_energy_with_fermi_level_in_mid_gap_eV": 2.17, "growth_for_these_energies": {"favours_the_defect": "most", "chemical_potentials_from_elements_at_0_K_eV": {"B": -0.1, "As": -1.22}, "in_equilibrium_with": ["the phases into which the crystal would decompose, in its place", "elemental Al", "solid Al₂₃B₅₀ from the Materials Project", "solid AlAs from the Materials Project"]}, "unpaired_electrons": {"0": 0, "-1": 1, "-2": 0}}, "bader_charges": {"method": "Bader's partition of r²SCAN+rVV10's density in our DFT code, on VASP's structures and spins, in units of e. They are usually much smaller than formal charges.", "by_the_cell's_charge": {"0": {"guest": -2.83, "atom_that_it_replaces": -2.06, "nearest_neighbours": [{"element": "Al", "count": 4, "mean_charge": 1.92, "in_the_perfect_crystal": 1.98}]}, "−2": {"guest": -2.95, "atom_that_it_replaces": -2.06, "nearest_neighbours": [{"element": "Al", "count": 4, "mean_charge": 1.93, "in_the_perfect_crystal": 1.98}]}}}, "second_code": {"method": "Our DFT code repeated the stable states in r²SCAN+rVV10 as single points on VASP's structures and spins, with its own PAW files and its own energies of the elements. It then searched each for a lower electronic state, with the spin free and the atoms held. The structures, the band edges, any change in a larger supercell and any hydrogen-like estimate are taken from the first calculation, so those aren't checked. For a localised carrier only the closed shell at its structure was repeated, since its energy is taken from that.", "levels_above_valence_band": {"(−1/−2)": {"VASP_eV": 0.53, "dft_eV": 0.52, "difference_as_percent_of_the_gap": -0.5}}, "formation_energy_from_the_elements_in_mid_gap": {"VASP_eV": 3.26, "dft_eV": 3.29, "difference_as_percent": 0.8}, "search_by_charge": {"0": "It found no state more than 0.05 eV lower.", "−2": "It found no state more than 0.05 eV lower."}}}, "HSE06": {"method": {"name": "HSE06 supercell at one k-point, with the atoms relaxed from where r²SCAN+rVV10 left them after a search in PBEsol, and corrected for its size, with r²SCAN+rVV10's changes of energy in a larger supercell of 96 atoms at four k-points", "program": "Our DFT code, after the semilocal runs in VASP 6.6.1, with our own scripts for the search, the relaxations and the size correction", "known_error": "As it's run here, against 18 measured levels of s and p elements on a site (13 in Si or Ge), this method was 0.08 eV off on average, or 9% of the gap (36% at worst), and mostly too high, where guessing mid-gap is 32% off. That passed our mark. The tests of the method as it's run here weren't blind: the calculation, and our rules for which values count, were refined after results on those cases had been seen, though nothing was fitted to them. It usually binds a localised hole less deeply than the study in r²SCAN does."}, "values": {"host_band_gap_eV": 1.34, "stable_charges": [0, -1, -2], "further_charges_may_be_stable": true, "transition_levels": [{"charges": "0/-1", "above_valence_band_eV": 0.26, "below_conduction_band_eV": 1.08, "doubt": "Its hole may be widely spread, which in so small a cell makes it too deep"}, {"charges": "-1/-2", "above_valence_band_eV": 0.5, "below_conduction_band_eV": 0.84}]}}, "DD-RSH-CAM": {"method": {"name": "DD-RSH-CAM supercell at one k-point, with the atoms relaxed from where r²SCAN+rVV10 left them after a search in PBEsol, and corrected for its size, with r²SCAN+rVV10's changes of energy in a larger supercell of 96 atoms at four k-points", "program": "Our DFT code, after the semilocal runs in VASP 6.6.1, with our own scripts for the search, the relaxations and the size correction", "known_error": "As it's run here, against 16 measured levels of s and p elements on a site (13 in Si or Ge), this method was 0.10 eV off on average, or 10% of the gap (42% at worst), and mostly too high, where guessing mid-gap is 31% off. That passed our mark. It gave no value for 2 more. The tests of the method as it's run here weren't blind: the calculation, and our rules for which values count, were refined after results on those cases had been seen, though nothing was fitted to them. Localised holes have come out over 1 eV too deep, which for Li in MgO is over 150% of the measured depth."}, "values": {"host_band_gap_eV": 1.42, "stable_charges": [0, -1, -2], "further_charges_may_be_stable": true, "transition_levels": [{"charges": "0/-1", "above_valence_band_eV": 0.3, "below_conduction_band_eV": 1.12, "doubt": "Its hole may be widely spread, which in so small a cell makes it too deep"}, {"charges": "-1/-2", "above_valence_band_eV": 0.57, "below_conduction_band_eV": 0.85}]}}}, "formation_energy_from_the_elements_in_mid_gap": {"about": "The guest comes from its element at 0 K, and any atom that it replaces returns to its own, so no compound limits their chemical potentials. The Fermi level is in the middle of HSE06's gap, and each method has its own lowest charge there. The elements have r²SCAN's structures and magnetic orders in each method, but for weak moments and moves worth under 0.05 eV, and any change that r²SCAN found in a larger supercell is added in each. Unless it's noted otherwise, the r²SCAN and rev-vdW-DF2 values are VASP's, shifted by our DFT code's difference from it on single points in r²SCAN. The HSE06 value comes from the same code and supercells as its levels, with no dispersion forces. The rev-vdW-DF2 value comes from single points in VASP on r²SCAN's structures and spins, at each charge within 0.5 eV of the lowest in r²SCAN. HSE06's and rev-vdW-DF2's formation energies haven't been checked against measurements.", "r²SCAN+rVV10": {"program": "VASP, shifted towards our DFT code", "charge": -2, "energy_eV": 3.29}, "HSE06": {"program": "our DFT code", "charge": -2, "energy_eV": 3.25, "by_charge_with_fermi_level_at_valence_band_top_eV": {"0": 3.83, "−1": 4.09, "−2": 4.59}}, "rev-vdW-DF2": {"program": "VASP, shifted towards our DFT code", "charge": -2, "energy_eV": 2.76}, "agreement": {"on_the_sign": "they agree", "spread_eV": 0.53, "spread_as_percent_of_the_mean_size": 17}}, "explaining_quantities": {"about": "These are for the first supercell, and the charges that came out stable, except those whose energy is only an estimate. Each functional relaxes from the last one's structure, and stops once it's predicted to gain under 8 meV more (16 in r²SCAN, after its first step), so distances may be a few hundredths of an Å off its own minimum, or still the last one's. One k-point can split bonds that should be equal, by as much as 6% for a soft centre in a narrow gap, and so a splitting of that size doesn't show a real distortion. A guest's move off its site may be false too. Orbitals are Kohn–Sham ones at the supercell's one k-point, which misses the band edges, and count from that functional's own valence-band top with no correction for the cell's charge, so they aren't transition levels. The nearest atoms needn't all be bonded.", "host_band_edges_on_r²SCAN+rVV10's_structure_with_the_mean_potentials_aligned": {"r²SCAN+rVV10": {"valence_band_top_eV": 0.0, "conduction_band_bottom_eV": 1.02}, "HSE06": {"valence_band_top_eV": -0.25, "conduction_band_bottom_eV": 1.08}}, "host_static_permittivity_in_r²SCAN_principal_values": [11.1, 11.1, 11.2], "r²SCAN+rVV10": {"moments_and_shares": "within VASP's atomic spheres", "nearest_atoms_of_the_replaced_atom_Å": {"Al": [2.49, 2.49, 2.49, 2.5]}, "by_charge": {"0": {"no_atom_moved_in_this_functional": true, "nearest_atoms_Å": {"Al": [2.09, 2.09, 2.12, 2.13]}, "guest_off_its_site_Å": 0.03, "largest_move_of_a_host_atom_Å": 0.4, "the_cell's_moment_μB": 0, "highest_filled_orbital": {"percent_on_the_guest": 5}, "lowest_empty_orbital": {"eV": -0.06, "percent_on_the_guest": 6}}, "-1": {"nearest_atoms_Å": {"Al": [2.14, 2.16, 2.16, 2.21]}, "guest_off_its_site_Å": 0.06, "largest_move_of_a_host_atom_Å": 0.37, "percent_of_the_trapped_carrier_on_the_guest": 29}, "-2": {"no_atom_moved_in_this_functional": true, "nearest_atoms_Å": {"Al": [2.1, 2.1, 2.1, 2.1]}, "guest_off_its_site_Å": 0.01, "largest_move_of_a_host_atom_Å": 0.4, "the_cell's_moment_μB": 0, "highest_filled_orbital": {"eV": -0.05, "percent_on_the_guest": 7}, "lowest_empty_orbital": {"eV": 1.56, "percent_on_the_guest": 1}}}}, "HSE06": {"moments_and_shares": "Hirshfeld's and Voronoi's, in our DFT code", "nearest_atoms_of_the_replaced_atom_Å": {"Al": [2.5, 2.5, 2.5, 2.5]}, "by_charge": {"0": {"nearest_atoms_Å": {"Al": [2.09, 2.09, 2.13, 2.13]}, "guest_off_its_site_Å": 0.01, "largest_move_of_a_host_atom_Å": 0.42, "the_cell's_moment_μB": 0, "highest_filled_orbital": {"eV": -0.26, "percent_on_the_guest": 5}, "lowest_empty_orbital": {"eV": 0.26, "percent_on_the_guest": 2}}, "-1": {"nearest_atoms_Å": {"Al": [2.15, 2.17, 2.17, 2.21]}, "guest_off_its_site_Å": 0.05, "largest_move_of_a_host_atom_Å": 0.37, "the_cell's_moment_μB": 1, "moment_on_the_guest_μB": 0.35, "highest_filled_orbital": {"eV": -0.14, "percent_on_the_guest": 5}, "lowest_empty_orbital": {"eV": 0.5, "percent_on_the_guest": 30}}, "-2": {"nearest_atoms_Å": {"Al": [2.1, 2.1, 2.11, 2.11]}, "guest_off_its_site_Å": 0.01, "largest_move_of_a_host_atom_Å": 0.4, "the_cell's_moment_μB": 0, "highest_filled_orbital": {"eV": -0.08, "percent_on_the_guest": 6}, "lowest_empty_orbital": {"eV": 1.91, "percent_on_the_guest": 1}}}}, "DD-RSH-CAM": {"moments_and_shares": "Hirshfeld's and Voronoi's, in our DFT code", "nearest_atoms_of_the_replaced_atom_Å": {"Al": [2.5, 2.5, 2.5, 2.5]}, "by_charge": {"0": {"nearest_atoms_Å": {"Al": [2.09, 2.1, 2.13, 2.13]}, "guest_off_its_site_Å": 0.02, "largest_move_of_a_host_atom_Å": 0.4, "the_cell's_moment_μB": 0, "highest_filled_orbital": {"percent_on_the_guest": 2}, "lowest_empty_orbital": {"percent_on_the_guest": 6}}, "-1": {"nearest_atoms_Å": {"Al": [2.1, 2.11, 2.12, 2.12]}, "guest_off_its_site_Å": 0.01, "largest_move_of_a_host_atom_Å": 0.4, "the_cell's_moment_μB": 1, "moment_on_the_guest_μB": 0.07, "highest_filled_orbital": {"eV": -0.17, "percent_on_the_guest": 5}, "lowest_empty_orbital": {"eV": 0.4, "percent_on_the_guest": 6}}, "-2": {"nearest_atoms_Å": {"Al": [2.1, 2.1, 2.11, 2.11]}, "guest_off_its_site_Å": 0.01, "largest_move_of_a_host_atom_Å": 0.4, "the_cell's_moment_μB": 0, "highest_filled_orbital": {"eV": -0.08, "percent_on_the_guest": 6}, "lowest_empty_orbital": {"eV": 1.97, "percent_on_the_guest": 1}}}}}, "structure": {"host": {"relaxed_in": "r²SCAN+rVV10", "relaxed_by": "our DFT code", "cell": {"a": 4.179, "c": 5.918}, "sites": [["Al", "2g", 0, 0.5, 0.2691], ["Sb", "1a", 0, 0, 0], ["As", "1c", 0.5, 0.5, 0.5]], "starting_structure": "an ordered model of a disordered alloy, made by putting other elements into a structure from the Materials Project or the Crystallography Open Database and relaxing it with the learned potential PET-OMat"}, "defect_in_r²SCAN+rVV10": {"supercell_vectors_Å": [[-4.179, -8.358, -5.918], [4.179, -8.358, 5.918], [-8.358, 4.179, 5.918]], "the_16_nearest_atoms_from_the_guest_by_charge_Å": {"0": [["Al", -1.79, -0.01, -1.08], ["Al", 1.78, -0.01, -1.1], ["Al", -0.01, 1.75, 1.2], ["Al", -0.03, -1.76, 1.2], ["As", 0.01, 4.08, 0.05], ["As", -0.02, -4.09, 0.05], ["As", 4.1, -0.01, -0.02], ["Sb", 2.09, 2.01, -2.91], ["As", -4.11, 0.0, 0.0], ["Sb", 2.1, -2.02, -2.9], ["Sb", 2.02, 2.08, 2.92], ["Sb", 2.01, -2.11, 2.91], ["Sb", -2.09, -2.01, -2.94], ["Sb", -2.02, 2.08, 2.94], ["Sb", -2.04, -2.08, 2.93], ["Sb", -2.1, 2.02, -2.94]], "-1": [["Al", 0.0, -1.81, 1.14], ["Al", 1.86, 0.08, -1.09], ["Al", -1.86, 0.09, -1.1], ["Al", 0.0, 1.92, 1.09], ["Sb", 2.09, -1.96, -2.85], ["Sb", -2.07, -1.97, -2.88], ["Sb", 2.04, -2.03, 2.9], ["Sb", -2.02, -2.04, 2.91], ["As", -0.01, -4.11, 0.02], ["Sb", 2.02, 2.13, 2.87], ["Sb", -2.02, 2.12, 2.89], ["Sb", 2.1, 2.08, -2.88], ["Sb", -2.08, 2.08, -2.89], ["As", -4.14, 0.07, 0.03], ["As", 4.17, 0.04, -0.01], ["As", 0.01, 4.2, -0.01]], "-2": [["Al", 0.0, -1.76, 1.13], ["Al", 0.0, 1.76, 1.13], ["Al", -1.75, 0.0, -1.16], ["Al", 1.75, 0.0, -1.17], ["As", -4.09, 0.01, -0.03], ["As", 4.1, -0.01, -0.06], ["As", -0.02, -4.11, 0.03], ["As", 0.01, 4.11, 0.03], ["Sb", -2.01, 2.09, 2.91], ["Sb", -2.01, -2.08, 2.91], ["Sb", -2.08, -2.02, -2.92], ["Sb", 2.02, 2.09, 2.91], ["Sb", -2.08, 2.02, -2.91], ["Sb", 2.01, -2.09, 2.91], ["Sb", 2.09, 2.02, -2.92], ["Sb", 2.1, -2.02, -2.92]]}}}, "notes": {"on all the methods": ["Charges from 0 to −2 were calculated, in a supercell of 48 atoms whose images lie 11.1 Å apart. There, at one mean-value k-point, away from Γ, VASP relaxed 21 defect structures with PBEsol, and then, with r²SCAN+rVV10, the best at each charge that the defect held. A relaxation stops, often at its first step in the second functional, once it is predicted to gain under 4 meV more in the first or 8 meV in the second (16 after its first step), and that gain is counted. One that runs out of steps may have up to 50 meV left. The size correction (after Kumagai and Oba) uses a static permittivity of 11.1 to 11.2 by axis. Of the structures in PBEsol, 12 began from random distortions, at charges of 0, −1 and −2. Where PBEsol left other forms near the best there, the lowest few were relaxed in r²SCAN+rVV10 too. That stage found no clearly lower state that is counted.", "No run was made at a positive charge, since the search stops where PBEsol shows no level of the defect's own for more holes, so such a state isn't ruled out.", "Only the nearest neighbours are listed, so longer bonds may be left out.", "Every value leaves out spin–orbit coupling, which in r²SCAN+rVV10 narrows the host's gap by 0.17 eV (17%).", "The host was relaxed with its symmetry kept. On a coarser k-mesh that both codes took, VASP's gap with the supercell's PAW files differs from our DFT code's in HSE06 by +0.025 eV (+1.9%), and in DD-RSH-CAM by +0.101 eV (+7.2%). The conduction-band bottom is set by our DFT code's gap, so depths below it from VASP's cells would change by as much against VASP's own.", "DD-RSH-CAM's share of exact exchange comes from the electronic permittivity in r²SCAN, and wasn't made self-consistent. Fitted to the screening in the random-phase approximation on r²SCAN's bands, its inverse range is 1.17 Å⁻¹.", "The search can still miss a lower structure. In 91 settled defects of a random sample, twelve further random starting structures at each charge that they held lowered the least energy at some Fermi level by over 0.1 eV in 11, in r²SCAN's first supercell. The median of those falls was 0.4 eV (17% of the gap), and the largest 1.9 eV. Counting unstable charges too, 27 of 424 states fell by over 0.1 eV. This record's values include no such further random structures.", "To scale any error here, 0.1 eV is 7.5% of this crystal's gap in HSE06. The tests and other runs of ours that the methods' notes cite mostly used earlier builds of the programs."], "on r²SCAN+rVV10": ["Aligned by the mean electrostatic potential, HSE06's valence-band top lies 0.25 eV below r²SCAN+rVV10's, and its conduction-band bottom 0.06 eV above r²SCAN+rVV10's, whose gap is 1.02 eV with the supercell's settings. Unless it is said below, a deep level stays put while those edges move, so its depth changes by that edge's shift.", "With r²SCAN+rVV10, VASP also relaxed the states that are stable or nearly so in a larger supercell, of 96 atoms whose images lie 14.5 Å apart, and corrected them likewise. That changed their energies by −0.28 eV at 0, −0.12 eV at −1, −0.13 eV at −1 with the hole trapped and −0.07 eV at −2. In that cell they and the perfect crystal were last relaxed with four k-points in place of one, which by itself changed their energies by up to 0.02 eV, except that a state with a trapped or a widely spread carrier kept one, and takes that change from a state without it. The results include those changes, while the structures and the relaxation that follows a capture are the first cell's. Any other charge takes the change of the nearest one that was repeated without a trapped carrier. Counting from the valence-band top, the first cell alone gave (0/−1) not settled; (−1/−2) at 0.48 eV.", "The level (0/−1) isn't settled, since if the localised hole comes out too deep, it comes out too near the valence band. The crossing (0/−2) doesn't depend on that, and lies 0.27 eV above the valence-band top. At the level (−1/−2) the hole is localised on a single B (one with 4 Al neighbours), though it is at the point of spreading. Its energy is taken from the orbital that it empties, in the distorted cell with that orbital filled, since r²SCAN would spread it out, and moves with the valence-band top from r²SCAN to HSE06. At a charge of 0 the hole has a wide orbital made of the band's own states, so that hole's energy is counted from the valence-band top, and moves with it from r²SCAN to HSE06. It isn't clear whether one of its orbitals shifts with a band edge from r²SCAN to HSE06, which leaves its donor level unsettled.", "At a charge of −2, it has 4 Al at 2.10 Å, where As had 4 Al at 2.50 Å. At a charge of 0, it has 4 Al at 2.09 to 2.13 Å, where As had 4 Al at 2.50 Å. At a charge of −1 the defect has the localised hole. 29% of its orbital is on one B, with 21% in all on three Sb and 8% on one Al nearby. The B's 4 bonds to Al, of 2.10 Å, lengthen by between 0.04 and 0.11 Å.", "These energies put the crystal 37 meV per atom above its competing phases of other formulas, so it is taken as level with them, which narrows the chemical potentials' range or fixes them.", "The following capture's numbers are only for information, and aren't settled, since the carrier is loosely trapped, and in an earlier test in GaN such a one's emission came out 0.8 eV too low, or 23% of its gap. At a charge of −1 the defect can capture an electron from the conduction-band bottom, which frees 0.80 eV. The atoms then move, by 2.3 amu^½ Å in mass-weighted distance, and give 0.24 eV to phonons, so the emission peaks at 0.56 eV. Of that relaxation, 0.05 eV is the correction for the cell's size, mostly for the ions' polarisation beyond it. The motion and its forces are only those within the cell. By the forces that set off that motion, the phonons' mean energy is 37 meV, and so the Huang–Rhys factor is 6.6. That makes the band 0.22 eV wide at half its height in the cold, and 0.28 eV at 300 K. The two states' parabolas cross 0.33 eV up, which is the classical barrier to capture without light. Any error in HSE06's gap passes into these energies.", "These numbers aren't settled, and are only for information. Counted from the valence-band top, the runs put the level (0/−1) at 0.02 eV.", "In GaN, two holes that spread as far over their neighbours as this one still came out about 0.2 eV too deep, or 6% of its gap, in the larger supercell. The charge −1 is stable by only 0.26 eV, which is within this method's error, so it may not be stable at all.", "The chemical potentials rest on energies at 0 K in r²SCAN+rVV10, by our DFT code, of the elements, the host and any competing phases, each relaxed within its symmetry and searched for lower magnetic states in small cells. Those phases were picked from lists of known and predicted crystals by earlier calculations and learned potentials' estimates, so one may have been missed. Unmeasured cells that seem to be only the host with a little of the guest weren't counted.", "The potentials depend on a compound of which our lists have no measured structure. If it isn't really so stable, the defect would usually cost less."], "on HSE06": ["Our DFT code then relaxed the perfect cell and four of the defect's structures in HSE06, on the same lattice but without dispersion forces. The perfect cell's atoms moved by up to 0.01 Å, which gained 0.01 eV, and the defect's structures were given the same moves beforehand. The valence-band top and the gap of 1.34 eV are HSE06's by our DFT code for the crystal's own cell, whose atoms were relaxed likewise, but on a k-mesh and with its symmetry kept. That widened the gap by 0.01 eV.", "A carrier is widely spread in the hybrid. In so small a cell such a hole's exchange with itself and the size correction tend to make its level too deep, and it may really be shallow.", "At each structure's end our DFT code searched for a lower electronic state, with the net spin free. The atoms were held in that search, so it can miss a state that is lower only once they have moved. At a charge of 0 the state that counts is that search's, with opposed moments and no net spin, and lies 0.05 eV below the state with no net spin from which the search began, which is part of its gain on relaxing.", "With r²SCAN+rVV10, VASP also relaxed the states that are stable or nearly so in a larger supercell, of 96 atoms whose images lie 14.5 Å apart, and corrected them likewise. That changed their energies by −0.28 eV at 0, −0.13 eV at −1 and −0.07 eV at −2. In that cell they and the perfect crystal were last relaxed with four k-points in place of one, which by itself changed their energies by up to 0.02 eV, except that a state with a trapped or a widely spread carrier kept one, and takes that change from a state without it. HSE06 wasn't run in that cell, and its energies at those charges are given the same changes. Any other charge takes the change of the nearest one that was repeated without a trapped carrier. Where its own hole is spread and not trapped, that state takes the change of the one without it.", "As the Fermi level rises through the gap, the defect's charge goes from 0 to −1, then −2. (0/−1) lies 0.26 eV above the valence-band top and 1.08 eV below the conduction-band bottom. (−1/−2) lies 0.50 eV above the valence-band top and 0.84 eV below the conduction-band bottom. No positive state was found to be stable in the gap.", "Counting from the valence-band top, the study from r²SCAN+rVV10's energies, in HSE06's gap of 1.33 eV on r²SCAN's structure, has (0/−1) unsettled at 0.02 eV; (−1/−2) at 0.53 eV. That study's energy at a charge of −1 isn't plain r²SCAN's, whose self-interaction tends to spread a carrier. The trapped hole's energy is taken from its orbital, as calculated in the same structure without that carrier.", "At a charge of −2, it has 4 Al at 2.11 Å, where As had 4 Al at 2.50 Å. At a charge of −1, with one unpaired electron and 35% of the atoms' spin on one B, it has 4 Al at 2.15 to 2.21 Å, where As had 4 Al at 2.50 Å. At a charge of 0, it has 4 Al at 2.09 to 2.13 Å, where As had 4 Al at 2.50 Å.", "The defect's own relaxation in HSE06 gained 0.07 eV at 0, 0.02 eV at −1 and 0.01 eV at −2. At a charge of 0 a carrier has a wide orbital, which in so small a cell gains up to 0.11 eV too much by exchange with itself, so it may be bound that much less. With self-interaction taken out, the study in r²SCAN traps a hole 0.53 eV from the valence-band top, at a charge of −1. Methods can differ by half an eV or more on such a carrier, even on one structure.", "At a charge of −1 the defect can capture an electron from the conduction-band bottom, which frees 0.84 eV. The atoms then move, by 2.7 amu^½ Å in mass-weighted distance, and give 0.31 eV to phonons, so the emission peaks at 0.54 eV. Of that relaxation, 0.05 eV is the correction for the cell's size, mostly for the ions' polarisation beyond it. The motion and its forces are only those within the cell. By the forces that set off that motion, the phonons' mean energy is 34 meV, and so the Huang–Rhys factor is 9.2. That makes the band 0.24 eV wide at half its height in the cold, and 0.32 eV at 300 K. The two states' parabolas cross 0.23 eV up, which is the classical barrier to capture without light. Any error in HSE06's gap passes into these energies. Stiff modes rule the phonons' mean energy, so the Huang–Rhys factor is a lower bound. This hybrid's light, as it's calculated here, wasn't checked against measurement. This capture's relaxation rests on one k-point in the first supercell, and has no usable check on more. "], "on DD-RSH-CAM": ["Our DFT code then relaxed the perfect cell and four of the defect's structures in DD-RSH-CAM, on the same lattice but without dispersion forces. The perfect cell's atoms moved by up to 0.01 Å, which gained 0.01 eV, and the defect's structures were given the same moves beforehand. The valence-band top and the gap of 1.42 eV are DD-RSH-CAM's by our DFT code for the crystal's own cell, whose atoms were relaxed likewise, but on a k-mesh and with its symmetry kept. That widened the gap by 0.01 eV. DD-RSH-CAM's share of exact exchange falls from 100% at short range to 11% at long range, which is the inverse of the crystal's electronic permittivity, and is half way between at 0.4 Å.", "A carrier is widely spread in the hybrid. In so small a cell such a hole's exchange with itself and the size correction tend to make its level too deep, and it may really be shallow.", "At each structure's end our DFT code searched for a lower electronic state, with the net spin free. The atoms were held in that search, so it can miss a state that is lower only once they have moved. For the states that count it found none more than 0.03 eV lower.", "With r²SCAN+rVV10, VASP also relaxed the states that are stable or nearly so in a larger supercell, of 96 atoms whose images lie 14.5 Å apart, and corrected them likewise. That changed their energies by −0.28 eV at 0, −0.13 eV at −1 and −0.07 eV at −2. In that cell they and the perfect crystal were last relaxed with four k-points in place of one, which by itself changed their energies by up to 0.02 eV, except that a state with a trapped or a widely spread carrier kept one, and takes that change from a state without it. DD-RSH-CAM wasn't run in that cell, and its energies at those charges are given the same changes. Any other charge takes the change of the nearest one that was repeated without a trapped carrier. Where its own hole is spread and not trapped, that state takes the change of the one without it.", "As the Fermi level rises through the gap, the defect's charge goes from 0 to −1, then −2. (0/−1) lies 0.30 eV above the valence-band top and 1.12 eV below the conduction-band bottom. (−1/−2) lies 0.57 eV above the valence-band top and 0.85 eV below the conduction-band bottom. No positive state was found to be stable in the gap.", "Counting from the valence-band top, the study from r²SCAN+rVV10's energies, in HSE06's gap of 1.3 eV, has (0/−1) unsettled at 0.02 eV; (−1/−2) at 0.53 eV. That puts (−1/−2) 0.80 eV below HSE06's conduction-band bottom. That study's energy at a charge of −1 isn't plain r²SCAN's, whose self-interaction tends to spread a carrier. The trapped hole's energy is taken from its orbital, as calculated in the same structure without that carrier.", "At a charge of −2, it has 4 Al at 2.11 Å, where As had 4 Al at 2.50 Å. At a charge of −1, with one unpaired electron and 55% of the atoms' spin on four Sb and one B, it has 4 Al at 2.11 Å, where As had 4 Al at 2.50 Å. At a charge of 0, it has 4 Al at 2.09 to 2.13 Å, where As had 4 Al at 2.50 Å.", "The defect's own relaxation in DD-RSH-CAM gained 0.01 eV at 0, 0.01 eV at −1 and 0.01 eV at −2. At a charge of 0 a carrier has a wide orbital, which in so small a cell gains up to 0.18 eV too much by exchange with itself, so it may be bound that much less. With self-interaction taken out, the study in r²SCAN traps a hole 0.53 eV from the valence-band top, at a charge of −1. Methods can differ by half an eV or more on such a carrier, even on one structure.", "At a charge of −1 the defect can capture an electron from the conduction-band bottom, which frees 0.85 eV. The atoms then move, by 1.0 amu^½ Å in mass-weighted distance, and give 0.15 eV to phonons, so the emission peaks at 0.71 eV. Of that relaxation, 0.05 eV is the correction for the cell's size, mostly for the ions' polarisation beyond it. The motion and its forces are only those within the cell. By the forces that set off that motion, the phonons' mean energy is 39 meV, and so the Huang–Rhys factor is 3.8. That makes the band 0.18 eV wide at half its height in the cold, and 0.22 eV at 300 K. The two states' parabolas cross 0.86 eV up, which is the classical barrier to capture without light. Any error in DD-RSH-CAM's gap passes into these energies. Stiff modes rule the phonons' mean energy, so the Huang–Rhys factor is a lower bound. This hybrid's light, as it's calculated here, wasn't checked against measurement. This capture's relaxation rests on one k-point in the first supercell, and has no usable check on more. "]}, "run_times": ["HSE06 single point, with a search for lower states, in our DFT code, 2 runs (48 atoms): 124 to 320 s each on 8 vCPUs (Intel Xeon).", "HSE06 relaxation, with a search for lower states, in our DFT code, 5 runs (48 atoms): 213 to 910 s each on 8 vCPUs (AMD EPYC, Intel Xeon).", "HSE06 band edges of the host in our DFT code (4 atoms): 5 s on 16 vCPUs (AMD EPYC).", "HSE06 relaxation of the host's own cell in our DFT code (4 atoms): 9 s on 8 vCPUs (AMD EPYC).", "HSE06 band edges of the host in our DFT code (4 atoms): 7 s on 8 vCPUs (AMD EPYC).", "DD-RSH-CAM single point, with a search for lower states, in our DFT code, 2 runs (48 atoms): 162 to 194 s each on 8 vCPUs (Intel Xeon).", "DD-RSH-CAM relaxation, with a search for lower states, in our DFT code, 5 runs (48 atoms): 228 to 764 s each on 8 vCPUs (AMD EPYC, Intel Xeon).", "DD-RSH-CAM band edges of the host in our DFT code (4 atoms): 6 s on 16 vCPUs (AMD EPYC).", "DD-RSH-CAM relaxation of the host's own cell in our DFT code (4 atoms): 16 s on 8 vCPUs (Intel Xeon).", "DD-RSH-CAM band edges of the host in our DFT code (4 atoms): 11 s on 8 vCPUs (AMD EPYC).", "HSE06 single point of a reference in our DFT code, 2 runs (2 to 12 atoms): 18 to 28 s each on 8 vCPUs (AMD EPYC).", "r²SCAN+rVV10 single point, with a search for lower states, in our DFT code, 4 runs (48 atoms): 29 to 377 s each on 8 vCPUs (AMD EPYC, Intel Xeon).", "r²SCAN+rVV10 single point of a reference in our DFT code, 2 runs (2 to 12 atoms): 4 to 8 s each on 8 vCPUs (AMD EPYC, Intel Xeon)."]}